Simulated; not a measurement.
{"formula": "V2Te2O9", "space_group": "P2_1/c", "property": "point defect", "of": {"defect": "Mo on V's site", "site": ["V", "4e", -0.0012, 0.249, 0.0397]}, "method": {"name": "HSE06 supercell at one k-point, with the atoms held where r²SCAN left them after a search in PBEsol, and corrected for its size", "program": "VASP 6.6.1, with our DFT code for the band gap and the permittivities, and pydefect 0.10.1 for the correction"}, "notes": ["Charges from +1 to −1 were calculated, in a supercell of 104 atoms whose images lie 12.0 Å apart. There, at one mean-value k-point, away from Γ, VASP relaxed eleven defect structures with PBEsol, and then, with r²SCAN, the best at each charge that the defect held. A relaxation stops, often at its first step in the second functional, once it is predicted to gain under 4 meV more in the first or 8 meV in the second, and that gain is counted. One that runs out of steps may have up to 50 meV left. The size correction (after Kumagai and Oba) uses a static permittivity of 14 to 22 by axis. Of two sites it is on the one that is lowest at a charge of +1, by 0.47 eV in PBEsol. Its other charges were started only there, and on another site its levels may differ.", "Only the nearest neighbours are listed, so longer bonds may be left out.", "In such a compound of V, HSE06's gap may be too wide as well as too narrow, and the levels' depths err with it.", "The remaining notes are on the crystal's structure and ground state.", "In our tests on thirteen oxides of pentavalent V, the gap in r²SCAN was from 13% narrower than the measured one to 30% wider, and more often wider."], "caution": "Some of these results are doubtful; see the notes after them.", "structure": {"cell": {"a": 7.23, "b": 9.583, "c": 10.112, "beta": 93.96}, "sites": [["V", "4e", -0.0012, 0.249, 0.0397], ["V", "4e", 0.2915, 0.537, 0.2645], ["Te", "4e", 0.1377, 0.0205, 0.2881], ["Te", "4e", 0.4565, 0.2207, 0.5623], ["O", "4e", 0.0727, 0.6378, 0.57], ["O", "4e", 0.0611, 0.6394, 0.3058], ["O", "4e", 0.0951, 0.0601, 0.6739], ["O", "4e", 0.1695, 0.1512, 0.4292], ["O", "4e", 0.1906, 0.6417, 0.9498], ["O", "4e", 0.2435, 0.1963, 0.125], ["O", "4e", 0.3472, 0.0422, 0.8983], ["O", "4e", 0.4081, 0.7024, 0.2802], ["O", "4e", 0.4452, 0.0418, 0.6433]], "relaxed_in": "r²SCAN", "starting_structure": "a measured one from the Crystallography Open Database"}, "values": {"host_band_gap_eV": 3.23, "stable_charges": [1, 0], "further_charges_may_be_stable": true, "transition_levels": [{"charges": "+1/0", "above_valence_band_eV": 2.04, "below_conduction_band_eV": 1.19}]}, "ground_state": {"method": "r²SCAN", "program": "our DFT code", "energy_above_hull_meV_per_atom": 0, "magnetic_order": "none"}, "notes_on_the_results": {"notes": ["VASP then ran HSE06 on two of the defect's structures and on the perfect cell, with the atoms held. Those are the states that were stable in r²SCAN or might become so, with any other spin that lay lowest in PBEsol but that neither of the two could hold, and the hybrid hasn't tested any other charge. The valence-band top is the perfect cell's highest level, moved by r²SCAN's step from its k-point to the true top, and the gap of 3.2 eV is HSE06's by our DFT code. These values leave out spin–orbit coupling, which hardly changes the ground state's gap.", "As the Fermi level rises through the gap, the defect's charge goes from +1 to 0. (+1/0) lies 2.04 eV above the valence-band top and 1.19 eV below the conduction-band bottom. No negative state was found to be stable in the gap (but no starting structure put a second electron into the first one's distortion).", "Counting from the valence-band top, the study from r²SCAN's energies, in the same gap, has (+1/0) at 2.38 eV. That study's energy at a charge of 0 isn't plain r²SCAN's, whose self-interaction tends to spread a carrier. The trapped electron's energy is taken from its orbital, as calculated in the same structure without that carrier.", "At a charge of +1, it has 5 O at 1.69 to 2.01 Å, where V had 5 O at 1.60 to 1.98 Å. At a charge of 0, with one unpaired electron and 85% of the atoms' spin on one V, it has 5 O at 1.70 to 2.01 Å, where V had 5 O at 1.60 to 1.98 Å.", "At a charge of 0, HSE06 leaves a force of 1.0 eV/Å, net of any in the perfect cell, on an atom, so that state might gain up to some tenths of an eV by relaxing. With self-interaction taken out, the study in r²SCAN traps an electron 0.85 eV from the conduction-band bottom, at a charge of 0. Methods can differ by half an eV or more on such a carrier, even on one structure.", "Where Mo has a partly filled d or f shell, its levels are less sure, since its structures and spins come from semilocal functionals, and a hybrid too can misplace such a shell. At a charge of −1 the extra electrons spread widely from each of the search's usual starting structures that settled in PBEsol, whose conduction band lies too low. So four distorted starting structures were relaxed again at a k-point where that band lies 0.12 eV higher. None gave a settled structure with those electrons localised in the gap. A DX centre isn't ruled out."], "on_the_method": {"known_error": "Twenty donors' levels were 0.13 eV from measured ones on average, but the eight deeper than 0.1 eV were 0.3 off and the worst 1.2."}}, "run_times": {"this_property": ["Our DFT code, r²SCAN single point (52 atoms, 16 k-points): 13 s on 16 vCPUs (AMD EPYC).", "Our DFT code, HSE06 single point with band energies (52 atoms, 16 k-points, bands at 3 k-points): 6.9 min on 32 vCPUs (AMD EPYC).", "Our DFT code, r²SCAN single point with band energies (52 atoms, 36 k-points, bands at 4 k-points): 22 s on 16 vCPUs (AMD EPYC).", "Our DFT code, r²SCAN DFPT Γ-point phonons, permittivity and Born charges with their ground state (52 atoms, 24 k-points, further k-points of its own for the field's response): 5.8 min on 16 vCPUs (AMD EPYC).", "pydefect, finite-size charge corrections, 20 runs: 2 to 4 s each on 4 vCPUs, summing to 48 s.", "Its runs, timed or not, include those on the perfect crystal, and the semilocal search for the defect's structures."]}}